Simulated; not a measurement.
{"formula": "Ca10AlTi8TaSi10O50", "space_group": "P-1", "property": "refractive index and optical absorption", "method": {"name": "r²SCAN by independent particles, moved to HSE06's gap, without excitons, local fields, phonons or spin–orbit coupling", "program": "dft", "known_error": "In our tests on 54 crystals with direct gaps over 1.2 eV, it missed the refractive index measured below the gap by 3% on average, while Abbe numbers were about a quarter too high, and absorption near the edge was often only half the measured."}, "notes": ["The onsets share the error of HSE06's gap. In our tests on 35 oxides of early transition metals to which it gave over 4 eV, HSE06's gap was always wider than the measured one, mostly an edge of absorption, by 1.0 eV on average.", "The remaining notes are on the crystal's structure and ground state.", "In a wide-gap oxide of Ti, V, Nb, Ta, Mo or W, the gap in r²SCAN is typically 0 to 15% below the measured edge of absorption, by our tests."], "values": {"refractive_index_at_long_wavelengths": 1.91, "electronic_permittivity": 3.66, "refractive_index_at_589_nm": 1.96, "refractive_index_at_589_nm_by_polarisation": {"at 23° from a": 1.9, "nearly perpendicular to the ab plane": 1.91, "along b": 2.06}, "birefringence_at_long_wavelengths": 0.139, "birefringence_at_589_nm": 0.16, "abbe_number": 29, "onset_of_direct_absorption_at_1_per_μm_eV": 4.8, "onset_above_band_gap_eV": 0.26, "onset_of_direct_absorption_at_10_per_μm_eV": 5.0, "direct_absorption_at_589_nm_per_μm": 0, "efficiency_of_an_ideal_solar_cell_0.5_μm_thick_by_direct_absorption_percent": 0.0}, "structure": {"cell": {"a": 6.573, "b": 7.039, "c": 21.96, "alpha": 86.77, "beta": 81.6, "gamma": 66.21}, "sites": [["Ca", "2i", 0.0638, 0.2309, 0.8685], ["Ca", "2i", 0.1376, 0.7539, 0.732], ["Ca", "2i", 0.2658, 0.25, 0.4681], ["Ca", "2i", 0.3325, 0.7454, 0.3318], ["Ca", "2i", 0.4754, 0.2307, 0.068], ["Al", "1a", 0, 0, 0], ["Ti", "2i", 0.2009, 0.0015, 0.6], ["Ti", "2i", 0.2006, 0.5015, 0.6002], ["Ti", "2i", 0.398, 0.4944, 0.1988], ["Ti", "2i", 0.398, 0.9939, 0.2006], ["Ta", "1c", 0, 0.5, 0], ["Si", "2i", 0.0672, 0.7547, 0.8727], ["Si", "2i", 0.1381, 0.2515, 0.7278], ["Si", "2i", 0.2636, 0.7497, 0.4724], ["Si", "2i", 0.3342, 0.2483, 0.3274], ["Si", "2i", 0.455, 0.7544, 0.072], ["O", "2i", 0.0131, 0.2442, 0.9725], ["O", "2i", 0.0546, 0.3834, 0.0857], ["O", "2i", 0.0571, 0.1193, 0.6849], ["O", "2i", 0.0698, 0.592, 0.2248], ["O", "2i", 0.0962, 0.0832, 0.1732], ["O", "2i", 0.1011, 0.9091, 0.4258], ["O", "2i", 0.1265, 0.4091, 0.3741], ["O", "2i", 0.1446, 0.883, 0.9171], ["O", "2i", 0.1412, 0.6173, 0.5151], ["O", "2i", 0.1876, 0.7512, 0.6282], ["O", "2i", 0.2153, 0.2507, 0.572], ["O", "2i", 0.2594, 0.3855, 0.6855], ["O", "2i", 0.2527, 0.1154, 0.2849], ["O", "2i", 0.2746, 0.5964, 0.8257], ["O", "2i", 0.294, 0.9146, 0.0265], ["O", "2i", 0.3017, 0.0877, 0.7735], ["O", "2i", 0.3327, 0.4049, 0.975], ["O", "2i", 0.3439, 0.8834, 0.5149], ["O", "2i", 0.3419, 0.6144, 0.1145], ["O", "2i", 0.3863, 0.7471, 0.2279], ["O", "2i", 0.4089, 0.2479, 0.1716], ["O", "2i", 0.4555, 0.3815, 0.2847], ["O", "2i", 0.4563, 0.1196, 0.8849], ["O", "2i", 0.4717, 0.5888, 0.4259], ["O", "2i", 0.4973, 0.0887, 0.3738]], "relaxed_in": "r²SCAN", "starting_structure": "a calculated one from the Materials Project"}, "ground_state": {"method": "r²SCAN", "program": "dft", "energy_above_hull_meV_per_atom": 1, "magnetic_order": "none"}, "notes_on_the_results": {"notes": ["Every transition is moved up by 1.21 eV, which makes the least direct gap 4.75 eV, as in HSE06. The band gap in HSE06 is 4.54 eV, and without phonons nothing is absorbed between the two. The calculated cell is nearly 5 copies of a smaller one, whose bands it folds together, so the least direct gap here may be an indirect gap of that smaller cell.", "The transition across r²SCAN's least direct gap, at Γ in this cell's folded zone, is weak: its Kane energy 2|p|²/m is 0.06 eV, as a mean over polarisations. That is summed over the 2 transitions within about 0.03 eV of the lowest. The first transition at that point whose mean Kane energy is 1 eV or more lies 0.25 eV higher.", "Some polarisation reaches 1 per μm at 4.77 eV, and at 4.92 eV all of them do, a spread of 0.15 eV. The first polarisation lies at 5° from b and the last nearly perpendicular to the ab plane, 88° apart.", "Up to 12 eV, the mean ε₂, smoothed by 0.1 eV, has peaks of 4.7 at 5.7 eV and 3.6 at 10.8 eV."]}, "run_times": {"this_property": ["HSE06 single point with band energies (80 atoms, 9 k-points, bands at 8 k-points): 58 s on 32 vCPUs (AMD EPYC).", "r²SCAN single point with independent-particle optics (80 atoms, 24 k-points, 12-point k-mesh for the optics, 581 bands, k·p interpolation between the k-points): 3.4 min on 16 vCPUs (AMD EPYC).", "r²SCAN single point with independent-particle optics (80 atoms, 24 k-points, 1 k-point for the optics, 222 empty bands): 72 s on 16 vCPUs (AMD EPYC).", "Together these used 1.7 vCPU-hours."]}}